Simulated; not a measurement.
{"formula": "La3CuGeSe7", "space_group": "P6_3", "property": "an insulator's quasiparticle gap, as photoemission measures it", "method": {"name": "G₀W₀, starting from the crystal as relaxed in r²SCAN+rVV10", "program": "dft", "settings": {"start": "HSE06"}, "as_run": ["G₀W₀ from HSE06, by the DFT code, on the structure that r²SCAN+rVV10 relaxed in the DFT code, with the screening's full dependence on frequency and without spin–orbit coupling or phonons. G₀W₀'s gap includes the effect of the self-energy's off-diagonal terms."], "by_quantity": ["band gap, least direct gap: G₀W₀ from HSE06"], "in_general": "One step of many-body perturbation theory corrects a starting functional's band edges for screened exchange and correlation. Excitons, phonons and spin–orbit coupling, which usually lower absorption edges, are left out. Started from r²SCAN it averaged 0.1 eV above 24 simple solids' measured gaps, and started from HSE06 0.3, scattering by 0.2. Those tests extrapolated the basis, where this calculation takes the DFT code's correction for it, and their errors needn't hold where compact d or f levels form a band edge. None of these tests had the self-energy's off-diagonal terms. The DFT code calculates the quasiparticle levels. Our own scripts extrapolate them in k-points, apply the DFT code's correction for the incomplete basis and the effect of its off-diagonal terms, interpolate the corrections onto the crystal's denser bands, and for heavy atoms may estimate spin–orbit coupling from its effect in r²SCAN."}, "caution": "Some of these results are doubtful; see the notes after them.", "values": {"band_gap_by_G₀W₀_from_HSE06_in_eV": 2.59, "least_direct_gap_by_G₀W₀_from_HSE06_in_eV": 2.64, "excess_of_the_least_direct_gap_over_the_band_gap_by_G₀W₀_from_HSE06_in_eV": 0.05}, "structure": {"cell": {"a": 10.718, "c": 6.154}, "sites": [["La", "6c", 0.1306, 0.3562, 0], ["Cu", "2a", 0, 0, 0.0274], ["Ge", "2b", "1/3", "2/3", 0.4147], ["Se", "2b", "1/3", "2/3", 0.7924], ["Se", "6c", 0.0926, 0.2524, 0.5165], ["Se", "6c", 0.1006, 0.5797, 0.2644]], "relaxed_in": "r²SCAN+rVV10", "starting_structure": "a measured one from the Crystallography Open Database"}, "notes_on_the_results": {"notes": ["G₀W₀ from HSE06, by the DFT code, on the structure that r²SCAN+rVV10 relaxed in the DFT code, with the screening's full dependence on frequency and without spin–orbit coupling or phonons. G₀W₀'s gap includes the effect of the self-energy's off-diagonal terms.", "Band gap by G₀W₀: 2.59 eV, indirect, from a point near k = (0, 0, 0.14) to a point near k = (0, 0, 0.35). At their nearest, the two edges' k-points lie 0.21 Å⁻¹ apart. The least direct gap is 2.64 eV, at a point near k = (0, 0, 0.32). Here k is in the reciprocal axes of the conventional cell.", "In HSE06, G₀W₀'s two edge states lie 2.15 eV apart. With bare exact exchange in place of HSE06's exchange and correlation they would lie 8.1 eV apart, so screening and the bands' mixing together take back 5.5 eV. The quasiparticles' weights Z are 0.79 at the top and 0.81 at the bottom.", "Convergence: 12 k-points, with the screening and the empty bands cut off at 100 eV, give an unconverged 2.46 eV between the two states that form the edges once the basis is corrected, but before the bands mix. Extrapolating the mesh, from 2 and 12 points, changes that by 0.00 eV. The DFT code's own correction for the incomplete basis, taken from two further runs on that finer mesh, one without it and one with it and with the program's own choice of bands and screening cutoff, changes it by +0.15 eV. The self-energy's off-diagonal terms, which let the bands mix, are from one more run on that mesh, with more bands, and change the gap by −0.01 eV. An edge lies between the mesh's points, where the correction is interpolated. The numerical error is about ±0.25 eV, mostly from the basis. That error's share from the basis isn't measured for this crystal, but is taken as 40% of the correction, and at least 0.25 eV. That of the mixing is taken as 1% of the gap.", "HSE06 can mix the empty f levels of La with the d levels, which the off-diagonal terms can undo. The weights Z, the gaps between the same states and any remark on the bands' order are for the states before they mix. The compact d and f levels of Cu and La converge very slowly with the basis in GW, so where they form a band edge, the gap rests on the DFT code's correction for that basis, and may be off by a few tenths of an eV. Spin–orbit coupling narrows r²SCAN's gap by 0.08 eV.", "The self-energy's off-diagonal terms, which G₀W₀ usually leaves out, are included here. They change its band gap by −0.01 eV, and that figure may be off by an amount that isn't measured for this crystal."], "on_the_method": {"caveats": ["HSE06 can mix the empty f levels of La with the d levels, which the off-diagonal terms can undo. The weights Z, the gaps between the same states and any remark on the bands' order are for the states before they mix. The compact d and f levels of Cu and La converge very slowly with the basis in GW, so where they form a band edge, the gap rests on the DFT code's correction for that basis, and may be off by a few tenths of an eV.", "The self-energy's off-diagonal terms, which G₀W₀ usually leaves out, are included here. They change its band gap by −0.01 eV, and that figure may be off by an amount that isn't measured for this crystal.", "An edge lies between the mesh's points, where the correction is interpolated. The numerical error is about ±0.25 eV, mostly from the basis. That error's share from the basis isn't measured for this crystal, but is taken as 40% of the correction, and at least 0.25 eV. That of the mixing is taken as 1% of the gap."], "uncertainty_of_the_calculation": {"band gap": "0.25 eV"}}}, "run_times": {"this_calculation": ["G₀W₀@HSE06 quasiparticle energies with their ground state (24 atoms, 2 k-points, 1,568 bands, 100 eV screening cutoff): 3.9 min on 4 vCPUs (Intel Xeon).", "G₀W₀@HSE06 quasiparticle energies with their ground state (24 atoms, 12 k-points, 1,568 bands, 100 eV screening cutoff): 2.4 min on 60 vCPUs (AMD EPYC).", "G₀W₀@HSE06 quasiparticle energies without the basis correction, with their ground state (24 atoms, 12 k-points, 1,568 bands, 100 eV screening cutoff): 3.0 min on 16 vCPUs (Intel Xeon).", "G₀W₀@HSE06 quasiparticle energies with the basis correction, with their ground state (24 atoms, 12 k-points, 1,031 bands, 100 eV screening cutoff): 2.4 min on 16 vCPUs (Intel Xeon).", "G₀W₀@HSE06 quasiparticle energies with the basis correction and off-diagonal terms, with their ground state (24 atoms, 12 k-points, 1,211 bands, 100 eV screening cutoff): 5.8 min on 16 vCPUs (Intel Xeon).", "r²SCAN+rVV10 single point with band energies (24 atoms, 36 k-points, bands at 1 k-point): 56 s on 4 vCPUs (Intel Xeon).", "r²SCAN single point (24 atoms, 36 k-points): 44 s on 4 vCPUs (AMD EPYC).", "r²SCAN single point (24 atoms, 96 k-points): 24 s on 16 vCPUs (AMD EPYC).", "r²SCAN single point with band energies, 2 runs (24 atoms, 36 k-points): 26 s (bands at 18 k-points) and 40 s (bands at 38 k-points) on 16 vCPUs (AMD EPYC).", "r²SCAN single point with band energies (24 atoms, 36 k-points, bands at 6 k-points): 83 s on 4 vCPUs (Intel Xeon).", "r²SCAN+SOC single point with band energies (24 atoms, 36 k-points, with a search for the band edges over many further k-points): 64 s on 16 vCPUs (AMD EPYC).", "Together these used 6.6 vCPU-hours."]}}